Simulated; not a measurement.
{"formula": "BaMnGe2S6", "space_group": "C2/c", "property": "refractive index and optical absorption", "method": {"name": "r²SCAN by independent particles, moved to HSE06's gap, without excitons, local fields, phonons or spin–orbit coupling", "program": "dft", "known_error": "We have no test on magnets, and in our tests on 54 other crystals with direct gaps over 1.2 eV, it missed the refractive index measured below the gap by 3% on average."}, "notes": ["In a magnet one shift for all transitions is crude, and those within an ion's own shell, which colour many such crystals, are missing.", "The onsets share the error of HSE06's gap. In our tests on eight chalcogenides of divalent manganese, HSE06 missed the measured gap by 0.3 eV on average, and was about 1 eV too narrow in the one oxide.", "The remaining notes are on the crystal's structure and ground state.", "r²SCAN can choose the wrong magnetic order, or give one to a crystal that really has none."], "caution": "The crystal's structure or ground state is in some doubt; see the notes after the results.", "values": {"refractive_index_at_long_wavelengths": 2.41, "electronic_permittivity": 5.79, "refractive_index_at_589_nm": 2.56, "refractive_index_at_589_nm_by_polarisation": {"along c": 2.48, "along b": 2.6, "perpendicular to the bc plane": 2.6}, "birefringence_at_long_wavelengths": 0.092, "birefringence_at_589_nm": 0.119, "abbe_number": null, "onset_of_direct_absorption_at_1_per_μm_eV": 2.7, "onset_above_band_gap_eV": 0.37, "onset_of_direct_absorption_at_10_per_μm_eV": 3.18, "direct_absorption_at_589_nm_per_μm": 0, "efficiency_of_an_ideal_solar_cell_0.5_μm_thick_by_direct_absorption_percent": 7.2}, "structure": {"cell": {"a": 12.647, "b": 11.496, "c": 6.842, "beta": 108.01}, "sites": [["Ba", "4e", 0, 0.1956, 0.25], ["Mn", "4e", 0, 0.608, 0.25], ["Ge", "8f", 0.2174, 0.0929, 0.7749], ["S", "8f", 0.1026, 0.4297, 0.129], ["S", "8f", 0.1311, 0.0285, 0.0011], ["S", "8f", 0.1573, 0.2688, 0.6886]], "relaxed_in": "r²SCAN", "starting_structure": "a calculated one from the Alexandria database"}, "ground_state": {"method": "r²SCAN", "program": "dft", "energy_above_hull_meV_per_atom": 48, "magnetic_order": "antiferromagnetic"}, "notes_on_the_results": {"notes": ["Every transition is moved up by 0.92 eV, which makes the least direct gap 2.59 eV, as in HSE06. The band gap in HSE06 is 2.33 eV, and without phonons nothing is absorbed between the two.", "The transition across r²SCAN's least direct gap is forbidden or nearly so: its Kane energy 2|p|²/m is under 0.01 eV. The first transition at that point whose mean Kane energy is 1 eV or more lies 0.59 eV higher.", "The polarisations' onsets lie close together: their spread, from where one reaches 1 per μm to where all do, is 0.06 eV.", "Up to 10 eV, the mean ε₂, smoothed by 0.1 eV, has a peak of 7.5 at 7.4 eV.", "The mean index rises by 0.1615 from 656 to 486 nm, for an Abbe number of 9.7, which doesn't count, since the crystal absorbs at or near those wavelengths.", "Sunlight (AM1.5G) offers 8.5 mA/cm² above the band gap of 2.33 eV, of which a film 500 nm thick on a mirror, with no reflection at its front, absorbs 3.9 by direct transitions. With only the radiative loss of a perfect absorber with that gap, a film's efficiency would be 7.2%.", "The remaining notes are on the crystal's structure and ground state.", "Without a U, the gap in r²SCAN of a compound with moments on an open d shell can be several times too narrow."]}, "run_times": {"this_property": ["HSE06 single point with band energies (40 atoms, 6 k-points, bands at 6 k-points, spin-polarised): 76 s on 32 vCPUs (AMD EPYC).", "r²SCAN single point with independent-particle optics (40 atoms, 48 k-points, 12-point k-mesh for the optics, 392 bands, k·p interpolation between the k-points, spin-polarised): 2.7 min on 16 vCPUs (AMD EPYC).", "r²SCAN single point with independent-particle optics (40 atoms, 48 k-points, 1 k-point for the optics, 108 empty bands, spin-polarised): 85 s on 16 vCPUs (AMD EPYC).", "Together these used 1.8 vCPU-hours."]}}